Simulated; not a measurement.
{"material": "BaHf₀.₇₅Ge₀.₂₅O₃/BaSnO₃ on NdScO₃(001)", "family": "junctions of perovskite oxides", "design": {"substrate": "NdScO3", "face": "001", "first": "BaHf0.75Ge0.25O3", "second": "BaSnO3"}, "junction": "BaHf₀.₇₅Ge₀.₂₅O₃/BaSnO₃ on NdScO₃(001)", "structure": "perovskite", "substrate": "NdScO₃", "face": "(001)", "method": {"program": "dft", "version": "0.2.0 for most permittivities and relaxations of superlattices", "settings": "PAW at 520 eV. Each layer is relaxed in r²SCAN as a strained bulk crystal. Its band edges are those of a dielectric-dependent hybrid, which is PBE0 with its share of exact exchange set once to the inverse of the layer's electronic permittivity in r²SCAN. r²SCAN adds the shifts from a finer k-mesh and from spin–orbit coupling. The potentials at the atoms of an r²SCAN superlattice line up the two layers, whose middles are held while the interfaces relax, and the barriers are the mean of its two interfaces'."}, "check_against_measurements": {"summary": "The barrier for holes was compared with five measured junctions (Schafranek et al., 2011; Treske et al., 2015; Baniecki et al., 2017; Kim et al., 2019; Hoffmann et al., 2026), which are too few for a verdict. Two of the five are photoemission values that their authors think 0.3 and 0.4 eV too small, and two more junctions were left out since laboratories disagree. Its mean error was 0.58 eV in a value, more than the measured values' mean size of 0.34 eV, and 0.43 eV in a change between two junctions, which beats predicting no change (0.73 eV) only through one of the five. Two barriers calculated as 1.1 eV were measured as 0.16 and 0.30 eV, and one calculated as −0.54 eV as 0.15 eV. HSE06, which hadn't been chosen beforehand, did better on the same five, with 0.37 eV in a value and 0.16 eV in a change. The barrier for electrons did worse than predicting no change, with a mean error of 1.2 eV on six junctions, whose values were derived from valence offsets and gaps, or from tunnelling fits that their authors call underestimates (Kim et al., 2017 and 2019; Cho et al., 2021). Alloys and the gaps are unchecked.", "properties": {"barrier for holes": {"bar": "missed, with too few cases, an error in a change of 0.43 eV, against a bar of 0.35 and 0.73 for predicting no change, and an error in a value of 0.58 eV, against a bar of 0.17", "least_change_taken_as_resolved": "0.75 eV"}}, "failed": {"barrier for electrons": "an error in a change of 0.83 eV, against a bar of 0.13 and 0.27 for predicting no change"}}, "warnings": "An alloy is one small ordered cell, the interfaces are undoped, and the atoms don't vibrate. Whether a layer could be grown, or would relax its strain, separate or take another structure, is untested. Each bulk layer keeps a centre of inversion, so a ferroelectric is calculated unpolarised. The superlattice's free planes can polarise. In five junctions with a titanate, barring their moves in the plane changed the r²SCAN line-up by up to 0.05 eV. Relaxed in the DFT code's r²SCAN, eleven alloys' lattice constants lay from 0.1% below to 0.8% above the interpolated ones, so an alloy's strains can be out by that much. Two B cations in equal amounts are in rock-salt order, whose gap may be far from a random alloy's. The layers share an AO plane at one interface and a BO₂ plane at the other, and the barriers are the mean of the two. Those planes leave no charge even where the cations' valences differ, so any electron gas is left out.", "definitions": "The barrier for electrons is the second layer's conduction edge less the first's, and that for holes is the first's valence edge less the second's. Of the four methods, the last is the result, and the only one that the check against measurements speaks of. The substrate only sets the lattice in the plane. Strain is positive under tension, against a lattice that in an alloy is interpolated linearly between calculated ones.", "barriers_from_the_first_layer_into_the_second_eV": {"r²SCAN": {"electrons": -2.527, "holes": 0.105}, "HSE06": {"electrons": -2.687, "holes": 0.167}, "dielectric-dependent hybrid": {"electrons": -2.701, "holes": 0.209}, "that hybrid with spin–orbit coupling": {"electrons": -2.61, "holes": 0.212}}, "calculated_alignment": "staggered (type II)", "layers": [{"material": "BaHf₀.₇₅Ge₀.₂₅O₃", "is_an_ordered_model_of_an_alloy": true, "strains_along_the_cell_vectors_in_the_plane_percent": [-2.29, -2.29], "principal_strains_in_the_plane_percent": [-2.29, -2.29], "strain_along_the_growth_percent": 1.56, "mean_bonds_A": {"Hf–O": 2.072, "Ge–O": 1.949}, "mean_B_O_B_angles_degrees": {"in the plane": 172.1, "across the plane": 180.0}, "electronic_permittivity_r2scan": 4.39, "share_of_exact_exchange": 0.228, "orbitals_of_the_edges_r2scan": {"valence": {"O 2p": 1.0}, "conduction": {"O 2p": 0.065, "Hf 5d": 0.934}}, "gap_eV": {"r²SCAN": 4.515, "HSE06": 5.569, "dielectric-dependent hybrid": 6.117, "that hybrid with spin–orbit coupling": 6.03}, "structure_before_relaxing_A": {"symbols": ["O", "O", "O", "O", "O", "O", "O", "O", "O", "O", "O", "O", "Hf", "Hf", "Hf", "Ge", "Ba", "Ba", "Ba", "Ba"], "cell": [[5.683, 0.0, 0.0], [0.0, 5.683, 0.0], [0.0, 0.0, 8.33996]], "positions": [[1.278675, 1.562825, -0.208501], [4.120175, 1.278675, 0.208501], [1.562825, 4.404325, -0.208501], [4.404325, 4.120175, 0.208501], [0.284148, 0.0, 2.08499], [2.557352, 2.8415, 2.08499], [1.278675, 1.562825, 4.378481], [4.120175, 1.278675, 3.961479], [1.562825, 4.404325, 4.378481], [4.404325, 4.120175, 3.961479], [-0.284148, 0.0, 6.25497], [3.125648, 2.8415, 6.25497], [0.0, 0.0, 0.0], [2.8415, 2.8415, 0.0], [0.0, 0.0, 4.16998], [2.8415, 2.8415, 4.16998], [2.8415, 0.0, 2.08499], [0.0, 2.8415, 2.08499], [2.8415, 0.0, 6.25497], [0.0, 2.8415, 6.25497]]}, "structure_after_relaxing_A": {"symbols": ["O", "O", "O", "O", "O", "O", "O", "O", "O", "O", "O", "O", "Hf", "Hf", "Hf", "Ge", "Ba", "Ba", "Ba", "Ba"], "cell": [[5.683, 0.0, 0.0], [0.0, 5.683, 0.0], [-5e-06, 0.000113, 8.353334]], "positions": [[1.242698, 1.602289, 8.353427], [4.080829, 1.242706, -8.9e-05], [1.602166, 4.440407, 8.353423], [4.440297, 4.080824, -9.3e-05], [-0.0001, 2.4e-05, 2.107522], [2.841596, 2.841522, 2.179651], [1.497822, 1.462693, 4.176603], [4.220357, 1.49788, 4.176732], [1.462638, 4.185233, 4.176602], [4.185173, 4.22042, 4.176731], [5.683095, 8.9e-05, 6.245812], [2.841399, 2.841591, 6.173683], [-0.0, 0.0, -0.0], [2.8415, 2.8415, -0.0], [-3e-06, 5.7e-05, 4.176667], [2.841497, 2.841557, 4.176667], [2.841492, 3.4e-05, 2.145093], [6e-06, 2.841541, 2.145097], [2.841503, 7.9e-05, 6.208241], [-1.1e-05, 2.841572, 6.208237]]}}, {"material": "BaSnO₃", "is_an_ordered_model_of_an_alloy": false, "strains_along_the_cell_vectors_in_the_plane_percent": [-2.72, -2.72], "principal_strains_in_the_plane_percent": [-2.72, -2.72], "strain_along_the_growth_percent": 2.09, "mean_bonds_A": {"Sn–O": 2.046}, "mean_B_O_B_angles_degrees": {"in the plane": 171.5, "across the plane": 179.9}, "electronic_permittivity_r2scan": 4.25, "share_of_exact_exchange": 0.235, "orbitals_of_the_edges_r2scan": {"valence": {"O 2p": 0.995}, "conduction": {"O 2s": 0.259, "O 2p": 0.055, "Sn 5s": 0.634, "Ba 5s": 0.008, "Ba 6s": 0.045}}, "gap_eV": {"r²SCAN": 2.093, "HSE06": 3.049, "dielectric-dependent hybrid": 3.625, "that hybrid with spin–orbit coupling": 3.632}, "structure_before_relaxing_A": {"symbols": ["O", "O", "O", "O", "O", "O", "O", "O", "O", "O", "O", "O", "Sn", "Sn", "Sn", "Sn", "Ba", "Ba", "Ba", "Ba"], "cell": [[5.683, 0.0, 0.0], [0.0, 5.683, 0.0], [0.0, 0.0, 8.399927]], "positions": [[1.278675, 1.562825, -0.209994], [4.120175, 1.278675, 0.209994], [1.562825, 4.404325, -0.209994], [4.404325, 4.120175, 0.209994], [0.284156, 0.0, 2.099982], [2.557344, 2.8415, 2.099982], [1.562825, 1.278675, 4.409958], [4.404325, 1.562825, 3.98997], [1.278675, 4.120175, 4.409958], [4.120175, 4.404325, 3.98997], [-0.284156, 0.0, 6.299945], [3.125656, 2.8415, 6.299945], [0.0, 0.0, 0.0], [2.8415, 2.8415, 0.0], [0.0, 0.0, 4.199964], [2.8415, 2.8415, 4.199964], [2.8415, 0.0, 2.099982], [0.0, 2.8415, 2.099982], [2.8415, 0.0, 6.299945], [0.0, 2.8415, 6.299945]]}, "structure_after_relaxing_A": {"symbols": ["O", "O", "O", "O", "O", "O", "O", "O", "O", "O", "O", "O", "Sn", "Sn", "Sn", "Sn", "Ba", "Ba", "Ba", "Ba"], "cell": [[5.683, 0.0, 0.0], [0.0, 5.683, 0.0], [0.0, -0.00079, 8.434666]], "positions": [[1.314702, 1.526013, 8.433425], [4.156202, 1.314697, 0.001241], [1.526798, 4.367513, 8.433425], [4.368298, 4.156197, 0.001241], [0.001908, -0.000198, 2.108667], [2.839592, 2.841302, 2.108667], [1.526798, 1.314302, 4.218574], [4.368298, 1.526408, 4.216092], [1.314702, 4.155802, 4.218574], [4.156202, 4.367908, 4.216092], [5.681092, -0.000593, 6.326], [2.843408, 2.840907, 6.326], [-0.0, 0.0, -0.0], [2.8415, 2.8415, -0.0], [-0.0, -0.000395, 4.217333], [2.8415, 2.841105, 4.217333], [2.841884, -0.000198, 2.108667], [-0.000384, 2.841302, 2.108667], [2.841116, -0.000593, 6.326], [0.000384, 2.840907, 6.326]]}}], "superlattice": {"thicknesses_A": {"BaHf₀.₇₅Ge₀.₂₅O₃": 23.0, "BaSnO₃": 27.4}, "atoms_held": [1, 3, 6, 8, 11, 14, 17, 20, 23, 26, 29, 31, 34, 36, 39, 42, 45, 48, 51, 53, 56, 59, 63, 66, 70, 73, 76, 79, 82, 85, 89, 92, 95, 98, 102, 105, 108, 111, 115, 118], "structure_before_relaxing_A": {"symbols": ["O", "O", "O", "O", "O", "O", "O", "O", "O", "O", "O", "O", "O", "O", "O", "O", "O", "O", "O", "O", "O", "O", "O", "O", "O", "O", "O", "O", "O", "O", "O", "O", "O", "Hf", "Hf", "Hf", "Hf", "Hf", "Hf", "Hf", "Hf", "Ge", "Ge", "Ge", "Ba", "Ba", "Ba", "Ba", "Ba", "Ba", "Ba", "Ba", "Ba", "Ba", "Ba", "O", "O", "O", "O", "O", "O", "O", "O", "O", "O", "O", "O", "O", "O", "O", "O", "O", "O", "O", "O", "O", "O", "O", "O", "O", "O", "O", "O", "O", "O", "O", "O", "O", "O", "O", "O", "O", "O", "O", "Sn", "Sn", "Sn", "Sn", "Sn", "Sn", "Sn", "Sn", "Sn", "Sn", "Sn", "Sn", "Sn", "Ba", "Ba", "Ba", "Ba", "Ba", "Ba", "Ba", "Ba", "Ba", "Ba", "Ba", "Ba", "Ba"], "cell": [[5.683, 0.0, 0.0], [0.0, 5.683, 0.0], [-1.4e-05, -0.002257, 50.384333]], "positions": [[1.242703, 1.602176, 9.3e-05], [1.242698, 1.602289, 8.353427], [1.242693, 1.602402, 16.706761], [4.080824, 1.242819, 8.353245], [4.080819, 1.242932, 16.706579], [1.602171, 4.440294, 8.9e-05], [1.602166, 4.440407, 8.353423], [1.602161, 4.44052, 16.706757], [4.440292, 4.080937, 8.353241], [4.440287, 4.08105, 16.706575], [5.6829, 2.4e-05, 2.107522], [5.682895, 0.000137, 10.460856], [5.68289, 0.00025, 18.81419], [2.841596, 2.841522, 2.179651], [2.841591, 2.841635, 10.532985], [2.841586, 2.841748, 18.886319], [1.497822, 1.462693, 4.176603], [1.497817, 1.462806, 12.529937], [1.497812, 1.462919, 20.883271], [4.220357, 1.49788, 4.176732], [4.220352, 1.497993, 12.530066], [4.220347, 1.498106, 20.8834], [1.462638, 4.185233, 4.176602], [1.462633, 4.185346, 12.529936], [1.462628, 4.185459, 20.88327], [4.185173, 4.22042, 4.176731], [4.185168, 4.220533, 12.530065], [4.185163, 4.220646, 20.883399], [9.5e-05, 8.9e-05, 6.245812], [9e-05, 0.000202, 14.599146], [2.841399, 2.841591, 6.173683], [2.841394, 2.841704, 14.527017], [2.841389, 2.841817, 22.880351], [0.0, -0.0, 0.0], [5.682995, 0.000113, 8.353334], [5.68299, 0.000226, 16.706668], [2.841495, 2.841613, 8.353334], [2.84149, 2.841726, 16.706668], [5.682997, 5.7e-05, 4.176667], [5.682992, 0.00017, 12.530001], [5.682987, 0.000283, 20.883335], [2.841497, 2.841557, 4.176667], [2.841492, 2.84167, 12.530001], [2.841487, 2.841783, 20.883335], [2.841492, 3.4e-05, 2.145093], [2.841487, 0.000147, 10.498427], [2.841482, 0.00026, 18.851761], [6e-06, 2.841541, 2.145097], [1e-06, 2.841654, 10.498431], [-4e-06, 2.841767, 18.851765], [2.841503, 7.9e-05, 6.208241], [2.841498, 0.000192, 14.561575], [5.682989, 2.841572, 6.208237], [5.682984, 2.841685, 14.561571], [5.682979, 2.841798, 22.914905], [1.314688, 1.526916, 25.079094], [1.314688, 1.526126, 33.51376], [1.314688, 1.525336, 41.948426], [4.156188, 1.31481, 25.081576], [4.156188, 1.31402, 33.516242], [4.156188, 1.31323, 41.950908], [4.156202, 1.314697, 0.001241], [1.526784, 4.368416, 25.079094], [1.526784, 4.367626, 33.51376], [1.526784, 4.366836, 41.948426], [4.368284, 4.15631, 25.081576], [4.368284, 4.15552, 33.516242], [4.368284, 4.15473, 41.950908], [4.368298, 4.156197, 0.001241], [0.001894, -8.5e-05, 27.189002], [0.001894, -0.000875, 35.623668], [0.001894, -0.001665, 44.058334], [2.839578, 2.841415, 27.189002], [2.839578, 2.840625, 35.623668], [2.839578, 2.839835, 44.058334], [1.526784, 1.314415, 29.298909], [1.526784, 1.313625, 37.733575], [1.526784, 1.312835, 46.168241], [4.368284, 1.526521, 29.296427], [4.368284, 1.525731, 37.731093], [4.368284, 1.524941, 46.165759], [1.314688, 4.155915, 29.298909], [1.314688, 4.155125, 37.733575], [1.314688, 4.154335, 46.168241], [4.156188, 4.368021, 29.296427], [4.156188, 4.367231, 37.731093], [4.156188, 4.366441, 46.165759], [5.681078, 0.00031, 22.971669], [5.681078, -0.00048, 31.406335], [5.681078, -0.00127, 39.841001], [5.681078, -0.00206, 48.275667], [2.843394, 2.84102, 31.406335], [2.843394, 2.84023, 39.841001], [2.843394, 2.83944, 48.275667], [5.682986, 0.000113, 25.080335], [5.682986, -0.000677, 33.515001], [5.682986, -0.001467, 41.949667], [2.841486, 2.841613, 25.080335], [2.841486, 2.840823, 33.515001], [2.841486, 2.840033, 41.949667], [2.8415, 2.8415, -0.0], [5.682986, -0.000282, 29.297668], [5.682986, -0.001072, 37.732334], [5.682986, -0.001862, 46.167], [2.841486, 2.841218, 29.297668], [2.841486, 2.840428, 37.732334], [2.841486, 2.839638, 46.167], [2.84187, -8.5e-05, 27.189002], [2.84187, -0.000875, 35.623668], [2.84187, -0.001665, 44.058334], [5.682602, 2.841415, 27.189002], [5.682602, 2.840625, 35.623668], [5.682602, 2.839835, 44.058334], [2.841102, 0.00031, 22.971669], [2.841102, -0.00048, 31.406335], [2.841102, -0.00127, 39.841001], [2.841102, -0.00206, 48.275667], [0.00037, 2.84102, 31.406335], [0.00037, 2.84023, 39.841001], [0.00037, 2.83944, 48.275667]]}, "structure_after_relaxing_A": {"symbols": ["O", "O", "O", "O", "O", "O", "O", "O", "O", "O", "O", "O", "O", "O", "O", "O", "O", "O", "O", "O", "O", "O", "O", "O", "O", "O", "O", "O", "O", "O", "O", "O", "O", "Hf", "Hf", "Hf", "Hf", "Hf", "Hf", "Hf", "Hf", "Ge", "Ge", "Ge", "Ba", "Ba", "Ba", "Ba", "Ba", "Ba", "Ba", "Ba", "Ba", "Ba", "Ba", "O", "O", "O", "O", "O", "O", "O", "O", "O", "O", "O", "O", "O", "O", "O", "O", "O", "O", "O", "O", "O", "O", "O", "O", "O", "O", "O", "O", "O", "O", "O", "O", "O", "O", "O", "O", "O", "O", "O", "Sn", "Sn", "Sn", "Sn", "Sn", "Sn", "Sn", "Sn", "Sn", "Sn", "Sn", "Sn", "Sn", "Ba", "Ba", "Ba", "Ba", "Ba", "Ba", "Ba", "Ba", "Ba", "Ba", "Ba", "Ba", "Ba"], "cell": [[5.683, 0.0, 0.0], [0.0, 5.683, 0.0], [-1.4e-05, -0.002257, 50.384333]], "positions": [[1.366275, 1.491612, 0.014632], [1.242698, 1.602289, 8.353427], [1.240507, 1.604242, 16.712568], [4.080824, 1.242819, 8.353245], [4.078723, 1.240439, 16.712969], [1.491196, 4.315199, 0.014755], [1.602166, 4.440407, 8.353423], [1.604344, 4.442794, 16.712969], [4.440292, 4.080937, 8.353241], [4.442494, 4.078981, 16.712494], [5.682119, 0.000931, 2.101234], [5.682895, 0.000137, 10.460856], [5.683082, -4e-05, 18.830616], [2.840422, 2.841903, 2.208758], [2.841591, 2.841635, 10.532985], [2.84149, 2.841493, 18.893877], [1.491252, 1.466648, 4.18014], [1.497817, 1.462806, 12.529937], [1.494304, 1.466297, 20.895401], [4.215809, 1.491953, 4.180235], [4.220352, 1.497993, 12.530066], [4.216449, 1.493987, 20.895359], [1.465897, 4.191164, 4.180214], [1.462633, 4.185346, 12.529936], [1.466656, 4.188667, 20.895415], [4.190481, 4.216547, 4.180325], [4.185168, 4.220533, 12.530065], [4.1888, 4.216306, 20.895375], [-6e-06, 0.00015, 6.245899], [9e-05, 0.000202, 14.599146], [2.841409, 2.84152, 6.174668], [2.841394, 2.841704, 14.527017], [2.841636, 2.841002, 22.88299], [-0.001126, -0.000811, -0.008697], [5.682995, 0.000113, 8.353334], [5.683038, 0.000104, 16.713975], [2.841495, 2.841613, 8.353334], [2.841498, 2.841598, 16.710139], [5.682325, -0.000145, 4.175724], [5.682992, 0.00017, 12.530001], [5.68303, -0.000216, 20.902935], [2.840846, 2.841483, 4.1859], [2.841492, 2.84167, 12.530001], [2.841541, 2.841255, 20.883935], [2.840383, -0.000838, 2.138764], [2.841487, 0.000147, 10.498427], [2.841537, -3e-05, 18.865227], [-0.001191, 2.840479, 2.13873], [1e-06, 2.841654, 10.498431], [1e-06, 2.841445, 18.86522], [2.841223, 0.00011, 6.207873], [2.841498, 0.000192, 14.561575], [5.682929, 2.841509, 6.207879], [5.682984, 2.841685, 14.561571], [5.682915, 2.841249, 22.949107], [1.341445, 1.503547, 25.054747], [1.314688, 1.526126, 33.51376], [1.311362, 1.527773, 41.948799], [4.178908, 1.341463, 25.054157], [4.156188, 1.31402, 33.516242], [4.152867, 1.309362, 41.950696], [4.190519, 1.367335, 0.014847], [1.503546, 4.341074, 25.053938], [1.526784, 4.367626, 33.51376], [1.529632, 4.369324, 41.948861], [4.340996, 4.178986, 25.054847], [4.368284, 4.15552, 33.516242], [4.371327, 4.150992, 41.950826], [4.314375, 4.190725, 0.014903], [-0.000488, -6e-06, 27.171672], [0.001894, -0.000875, 35.623668], [0.000809, -0.002729, 44.055478], [2.840524, 2.841479, 27.166443], [2.839578, 2.840625, 35.623668], [2.840277, 2.838708, 44.058734], [1.535898, 1.303929, 29.283925], [1.526784, 1.313625, 37.733575], [1.52175, 1.315243, 46.168988], [4.37849, 1.535903, 29.282973], [4.368284, 1.525731, 37.731093], [4.363848, 1.519267, 46.168015], [1.303989, 4.14658, 29.283794], [1.314688, 4.155125, 37.733575], [1.317847, 4.157159, 46.168902], [4.14647, 4.378538, 29.282967], [4.156188, 4.367231, 37.731093], [4.159682, 4.361195, 46.167881], [5.6831, -0.000412, 22.977854], [5.682141, -0.000612, 31.400763], [5.681078, -0.00127, 39.841001], [5.681756, -0.003339, 48.265069], [2.842476, 2.84102, 31.397869], [2.843394, 2.84023, 39.841001], [2.840626, 2.837406, 48.27329], [5.682723, -0.000231, 25.072463], [5.682986, -0.000677, 33.515001], [5.682752, -0.002052, 41.94764], [2.84118, 2.841255, 25.035247], [2.841486, 2.840823, 33.515001], [2.841415, 2.839419, 41.950084], [2.840442, 2.840566, 0.036228], [5.682617, -0.000272, 29.288465], [5.682986, -0.001072, 37.732334], [5.682343, -0.003603, 46.159834], [2.841252, 2.841241, 29.278831], [2.841486, 2.840428, 37.732334], [2.840717, 2.837825, 46.171158], [2.841061, -0.000127, 27.164833], [2.84187, -0.000875, 35.623668], [2.841252, -0.002977, 44.057894], [5.682554, 2.841361, 27.164926], [5.682602, 2.840625, 35.623668], [5.682485, 2.838549, 44.057908], [2.841447, -0.000356, 22.949063], [2.841282, -0.000406, 31.399685], [2.841102, -0.00127, 39.841001], [2.840322, -0.004466, 48.267313], [5.5e-05, 2.841026, 31.39969], [0.00037, 2.84023, 39.841001], [-0.001128, 2.837384, 48.267361]]}}, "run_times": ["r²SCAN relaxation of a strained layer in the DFT code, 4 runs (20 atoms): 24 to 59 s each on 16 vCPUs (AMD EPYC, Intel Xeon).", "r²SCAN bands and permittivity of a strained layer in the DFT code, 2 runs (20 atoms): 74 to 97 s each on 16 vCPUs (AMD EPYC).", "r²SCAN, HSE06, dielectric-dependent hybrid and spin–orbit levels of a strained layer in the DFT code, 2 runs (20 atoms): 117 to 196 s each on 16 vCPUs (AMD EPYC).", "r²SCAN relaxation of the superlattice (120 atoms): 162 s on 16 vCPUs (AMD EPYC)."]}